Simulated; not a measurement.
{"formula": "Ba4P2O", "space_group": "Cmce", "property": "Seebeck coefficient against doping and temperature", "of": {"carriers": "holes"}, "method": {"name": "Boltzmann equation at a constant relaxation time, on r²SCAN's bands with spin–orbit coupling and without rVV10", "program": "The DFT code and BoltzTraP2 26.3.1", "known_error": "In our only tests with gaps over 1 eV in r²SCAN, on three oxides and TiCoSb, whose gaps reach 2.2 eV, it fell short of all 14 measured coefficients, typically by a third. Our checks add no k-points between the lines that a note describes, so a value can occasionally be off by several times what they show, above all where many bands cross near an edge, as in a supercell."}, "notes": ["Each mass is that of one parabolic band with as many holes and the same conductivity or Seebeck coefficient.", "The values without an axis are for grains of all orientations side by side.", "While one sign of carrier conducts, the coefficient depends on how the relaxation time changes with energy, and not on its length. The second set of values has scattering in proportion to the density of states, which in doped crystals missed measurements by more, nearly always falling short, and sometimes had the wrong sign.", "Doping only moves the Fermi level in the static crystal's bands, which is crude at 10²¹ per cm³. Phonon drag and polarons are left out, and whether the crystal can be so doped or so heated isn't calculated.", "The remaining notes are on the crystal's structure and ground state.", "The gap in r²SCAN+rVV10 is typically 20 to 30% too narrow, by our tests."], "caution": "Some of these results are doubtful; see the notes after them.", "values": {"net_doping_per_cm3": [1e+18, 1e+19, 1e+20, 1e+21], "seebeck_coefficient_microvolt_per_K": {"300 K": [609, 412, 223, 75], "600 K": [709, 511, 315, 137], "900 K": [724, 564, 368, 179]}, "seebeck_coefficient_with_scattering_by_density_of_states_microvolt_per_K": {"300 K": [498, 304, 133, 24], "600 K": [627, 429, 236, 75], "900 K": [357, 491, 299, 118]}, "seebeck_coefficient_by_axis_microvolt_per_K": {"a": {"300 K": [611, 414, 228, 88], "600 K": [722, 523, 328, 151], "900 K": [728, 582, 385, 198]}, "b": {"300 K": [633, 435, 243, 86], "600 K": [718, 519, 322, 134], "900 K": [742, 558, 360, 164]}, "c": {"300 K": [594, 397, 208, 53], "600 K": [692, 494, 298, 125], "900 K": [705, 554, 358, 174]}}, "conductivity_over_relaxation_time_1e18_per_ohm_m_s": {"300 K": [0.029, 0.28, 2.6, 17], "600 K": [0.018, 0.18, 1.7, 13], "900 K": [0.013, 0.13, 1.3, 11]}, "conductivity_over_relaxation_time_by_axis_1e18_per_ohm_m_s": {"a": {"300 K": [0.025, 0.24, 2.2, 15], "600 K": [0.016, 0.16, 1.6, 13], "900 K": [0.013, 0.13, 1.2, 11]}, "b": {"300 K": [0.022, 0.22, 2.2, 17], "600 K": [0.016, 0.16, 1.6, 13], "900 K": [0.012, 0.12, 1.1, 9.9]}, "c": {"300 K": [0.039, 0.38, 3.5, 18], "600 K": [0.021, 0.21, 2.0, 14], "900 K": [0.015, 0.14, 1.4, 11]}}, "undoped_seebeck_coefficient_microvolt_per_K": {"600 K": -528, "900 K": -416}, "undoped_seebeck_coefficient_with_scattering_by_density_of_states_microvolt_per_K": {"600 K": -1015, "900 K": -688}, "undoped_seebeck_coefficient_by_axis_microvolt_per_K": {"a": {"600 K": -684, "900 K": -487}, "b": {"600 K": null, "900 K": -42}, "c": {"600 K": -588, "900 K": -478}}, "undoped_conductivity_over_relaxation_time_1e18_per_ohm_m_s": {"600 K": 4.8e-05, "900 K": 0.0048}, "undoped_conductivity_over_relaxation_time_by_axis_1e18_per_ohm_m_s": {"a": {"600 K": 6e-05, "900 K": 0.006}, "b": {"600 K": 2.2e-05, "900 K": 0.0021}, "c": {"600 K": 6.3e-05, "900 K": 0.0062}}, "undoped_carriers_of_each_sign_per_cm3": {"600 K": 670000000000000.0, "900 K": 7.8e+16}, "fermi_level_below_the_valence_band_top_eV": {"300 K": [-0.11, -0.05, 0.02, 0.11], "600 K": [-0.3, -0.18, -0.06, 0.08], "900 K": [-0.52, -0.34, -0.16, 0.04]}, "conductivity_mass_in_electron_masses": {"300 K": [0.99, 1.0, 1.1, 1.7], "600 K": [1.6, 1.6, 1.6, 2.1], "900 K": [2.2, 2.2, 2.2, 2.6]}, "seebeck_mass_in_electron_masses": {"300 K": [2.5, 2.5, 2.5, 2.6], "600 K": [2.7, 2.7, 2.7, 2.7], "900 K": [2.7, 2.7, 2.7, 2.7]}, "highest_power_factor_over_relaxation_time_1e10_W_per_m_K2_s": {"300 K": 15, "600 K": 26, "900 K": 35}, "doping_at_that_power_factor_per_cm3": {"300 K": 2e+20, "600 K": 6e+20, "900 K": 1e+21}, "seebeck_coefficient_at_that_power_factor_microvolt_per_K": {"300 K": 164, "600 K": 174, "900 K": 179}, "gap_of_these_bands_eV": 1.24}, "structure": {"cell": {"a": 7.13, "b": 16.552, "c": 7.447}, "sites": [["Ba", "8e", 0.25, 0.0178, 0.25], ["Ba", "8f", 0, 0.1763, 0.9414], ["P", "8f", 0, 0.1351, 0.5214], ["O", "4a", 0, 0, 0]], "relaxed_in": "r²SCAN+rVV10", "starting_structure": "a calculated one from the Materials Project"}, "ground_state": {"method": "r²SCAN+rVV10", "program": "dft", "energy_above_hull_meV_per_atom": 0, "magnetic_order": "none"}, "notes_on_the_results": {"notes": ["The undoped crystal's own electrons and holes change the coefficient by 10 μV/K or more up to 10¹⁸ per cm³ at 900 K, and the second set's often at heavier doping and lower temperature too. Those values hang on the gap, and on giving electrons and holes the same relaxation time. r²SCAN usually makes a gap too narrow. HSE06 gives these bands a gap of 1.58 eV.", "The bands have a gap of 1.24 eV, against a gap of 1.24 eV without spin–orbit coupling.", "Within 0.3 eV of their top, the valence bands have maxima at the zone-boundary point k = (0, 1, 0) (one valley), at a point near k = (0.2, 1, 0.29) (4 valleys, 0.02 eV lower), at the zone-boundary point k = (0, 1, 0) (one valley, 0.12 eV lower), at Γ (one valley, 0.25 eV lower) and further off at other points. Here k is in the reciprocal axes of the conventional cell. Valleys with a barrier of under 15 meV between them count as one. Where two bands cross, the interpolation can make the crossing look like a valley.", "The sums count the calculated bands' states within 1.2 eV of the band edges, with BoltzTraP2's limit on the Fermi function's argument (fd._FD_XMAX) set to 60. For the second set, our script finds the mean squared velocity at each energy in bins of 0.005 meV, on up to eight randomly shifted k-meshes.", "BoltzTraP2 interpolated the bands from 337 k-points that symmetry leaves distinct, and misses further points near the edges by about 2 meV. The crystal's lattice planes lie up to 8.3 Å apart, so each k-point near a band edge was put on a line of 16 across the zone, at right angles to those planes. As a check, the sums were repeated with lines of half as many, and with a Fourier series that is smoother from one line to the next, each time with other random shifts. That changes the given tables of Seebeck coefficients and conductivities by 2% or less, with a coefficient's size taken as at least 86 μV/K and at most 500. Any that it changes by over 5%, or doesn't give, is null, as is an axis's coefficient wherever its conductivity is. So is any mass or power factor that rests on one, or itself changes by over 10%, or whose best doping isn't settled.", "The undoped values hang on the gap, and the coefficient above all on the assumption that electrons and holes have the same relaxation time. At 600 and 900 K they hold only for a perfect crystal, since a real one's defects can outnumber so few carriers. At 300 K so few carriers cross the gap that they aren't given.", "The highest power factor is sought among the dopings of 10¹⁷ to 10²¹ per cm³ that give the coefficient the carriers' own sign, and leave the Fermi level within 0.5 eV of the gap. At 900 K it is still rising at one of those limits."]}, "run_times": {"this_property": ["r²SCAN single point, 2 runs (14 atoms): 9 s (24 k-points) and 15 s (96 k-points) on 4 vCPUs (AMD EPYC).", "r²SCAN single point with band energies (14 atoms, 24 k-points, bands at 51 k-points): 11 s on 16 vCPUs (AMD EPYC).", "r²SCAN single point with band energies (14 atoms, 24 k-points, bands at 11 k-points): 11 s on 4 vCPUs (AMD EPYC).", "r²SCAN+SOC single point with band energies, 4 runs (14 atoms, 24 k-points): from 21 s (bands at 24 k-points) to 4.1 min (bands at 218 k-points) on 16 vCPUs, summing to 5.9 min.", "BoltzTraP2, band interpolation and Boltzmann transport, 3 runs (14 atoms, 17 bands): from 20 s (337 irreducible k-points) to 22 s (235 irreducible k-points) on 4 vCPUs (AMD EPYC), summing to 62 s.", "BoltzTraP2, band interpolation and search for valleys (14 atoms, 17 bands, 125 irreducible k-points): 3 s on 4 vCPUs (AMD EPYC).", "Together these used 1.7 vCPU-hours."]}}